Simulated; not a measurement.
{"formula": "C10H9Mo2N3O8", "space_group": "P-1", "property": "electric field gradients and quadrupole couplings", "method": {"name": "r²SCAN+rVV10", "program": "dft", "known_error": "In our tests on 74 crystals, 83 quadrupole couplings of various elements lay typically 10% from the measured ones, and within 25% four times in five, though small ones can be far off."}, "notes": ["The gradients are for atoms at rest. Vzz is the tensor's principal value of largest size. A coupling is the size of eQVzz/h, for the isotope's tabulated quadrupole moment Q (Stone, IAEA, INDC(NDS)-0833, 2021). A site's number counts its element's sites in the structure's order.", "Our tests had no ²H, and no ¹⁴N in a molecule. Where water or a CH₃, NH₃ or NH₄ group turns, a measured coupling is an average, and can be far smaller.", "The remaining notes are on the crystal's structure and ground state.", "The gap in r²SCAN+rVV10 is typically 20 to 30% too narrow, by our tests."], "caution": "Some of these results are doubtful; see the notes after them.", "structure": {"cell": {"a": 7.308, "b": 8.404, "c": 11.225, "alpha": 99.03, "beta": 93.69, "gamma": 98.53}, "sites": [["Mo", "2i", 0.0909, 0.3803, 0.3876], ["Mo", "2i", 0.4002, 0.5665, 0.6283], ["C", "2i", 0.124, 0.2748, 0.8324], ["C", "2i", 0.1396, 0.3065, 0.9567], ["C", "2i", 0.1595, 0.1239, 0.7751], ["C", "2i", 0.2114, 1.0108, 0.8427], ["C", "2i", 0.2247, 0.0475, 0.9687], ["C", "2i", 0.2714, 0.9408, 0.051], ["C", "2i", 0.3004, 0.7524, 0.412], ["C", "2i", 0.3195, 0.783, 0.0279], ["C", "2i", 0.3516, 0.7442, 0.1412], ["C", "2i", 0.3571, 0.9013, 0.3538], ["O", "2i", 0.0305, 0.199, 0.4352], ["O", "2i", 0.0717, 0.3313, 0.2331], ["O", "2i", 0.1321, 0.5246, 0.5824], ["O", "2i", 0.1817, 0.6388, 0.3551], ["O", "2i", 0.3561, 0.4121, 0.4326], ["O", "2i", 0.3785, 0.7586, 0.5165], ["O", "2i", 0.4091, 0.3873, 0.68], ["O", "2i", 0.424, 0.7079, 0.7564], ["N", "2i", 0.1883, 0.1944, 0.0202], ["N", "2i", 0.2724, 0.9935, 0.1701], ["N", "2i", 0.3212, 0.873, 0.2229], ["H", "2i", 0.081, 0.3631, 0.7808], ["H", "2i", 0.114, 0.4181, 1.0108], ["H", "2i", 0.1451, 0.095, 0.677], ["H", "2i", 0.1875, 0.2188, 0.1128], ["H", "2i", 0.2415, 0.8942, 0.7999], ["H", "2i", 0.2799, 0.9976, 0.3895], ["H", "2i", 0.333, 0.7115, 0.9412], ["H", "2i", 0.396, 0.6392, 0.171], ["H", "2i", 0.5044, 0.9468, 0.3792]], "relaxed_in": "r²SCAN+rVV10", "starting_structure": "a measured one from the Crystallography Open Database"}, "values": {"sites": {"Mo1": {"Vzz_1e21_V_per_m2": 5.93, "asymmetry": 0.96, "isotope": "95Mo", "quadrupole_coupling_size_MHz": 3.15, "highest_NQR_line_MHz": 0.839}, "Mo2": {"Vzz_1e21_V_per_m2": -7.02, "asymmetry": 0.77, "isotope": "95Mo", "quadrupole_coupling_size_MHz": 3.73, "highest_NQR_line_MHz": 1.02}, "C1": {"Vzz_1e21_V_per_m2": 3.16, "asymmetry": 0.23}, "C2": {"Vzz_1e21_V_per_m2": -3.21, "asymmetry": 0.68}, "C3": {"Vzz_1e21_V_per_m2": 4.5, "asymmetry": 0.08}, "C4": {"Vzz_1e21_V_per_m2": 3.01, "asymmetry": 0.38}, "C5": {"Vzz_1e21_V_per_m2": -3.07, "asymmetry": 0.66}, "C6": {"Vzz_1e21_V_per_m2": -1.04, "asymmetry": 0.56}, "C7": {"Vzz_1e21_V_per_m2": 3.75, "asymmetry": 0.37}, "C8": {"Vzz_1e21_V_per_m2": 1.71, "asymmetry": 0.57}, "C9": {"Vzz_1e21_V_per_m2": -2.77, "asymmetry": 0.1}, "C10": {"Vzz_1e21_V_per_m2": 3.52, "asymmetry": 0.28}, "O1": {"Vzz_1e21_V_per_m2": 4.5, "asymmetry": 0.3, "isotope": "17O", "quadrupole_coupling_size_MHz": 2.78, "highest_NQR_line_MHz": 0.821}, "O2": {"Vzz_1e21_V_per_m2": 5.17, "asymmetry": 0.49, "isotope": "17O", "quadrupole_coupling_size_MHz": 3.2, "highest_NQR_line_MHz": 0.921}, "O3": {"Vzz_1e21_V_per_m2": 6.33, "asymmetry": 0.88, "isotope": "17O", "quadrupole_coupling_size_MHz": 3.92, "highest_NQR_line_MHz": 1.06}, "O4": {"Vzz_1e21_V_per_m2": -11.6, "asymmetry": 0.71, "isotope": "17O", "quadrupole_coupling_size_MHz": 7.17, "highest_NQR_line_MHz": 1.99}, "O5": {"Vzz_1e21_V_per_m2": 6.66, "asymmetry": 0.82, "isotope": "17O", "quadrupole_coupling_size_MHz": 4.12, "highest_NQR_line_MHz": 1.12}, "O6": {"Vzz_1e21_V_per_m2": -11.1, "asymmetry": 0.91, "isotope": "17O", "quadrupole_coupling_size_MHz": 6.84, "highest_NQR_line_MHz": 1.84}, "O7": {"Vzz_1e21_V_per_m2": 5.04, "asymmetry": 0.25, "isotope": "17O", "quadrupole_coupling_size_MHz": 3.12, "highest_NQR_line_MHz": 0.924}, "O8": {"Vzz_1e21_V_per_m2": 5.39, "asymmetry": 0.21, "isotope": "17O", "quadrupole_coupling_size_MHz": 3.34, "highest_NQR_line_MHz": 0.992}, "N1": {"Vzz_1e21_V_per_m2": 2.48, "asymmetry": 0.62, "Vzz_axis": "at 87° to the line to its nearest atom, an H", "isotope": "14N", "quadrupole_coupling_size_MHz": 1.22, "highest_NQR_line_MHz": 1.11}, "N2": {"Vzz_1e21_V_per_m2": -8.76, "asymmetry": 0.7, "Vzz_axis": "at 68° to its shortest bond (to N)", "isotope": "14N", "quadrupole_coupling_size_MHz": 4.33, "highest_NQR_line_MHz": 4.0}, "N3": {"Vzz_1e21_V_per_m2": -6.0, "asymmetry": 0.55, "Vzz_axis": "at 87° to its shortest bond (to N)", "isotope": "14N", "quadrupole_coupling_size_MHz": 2.97, "highest_NQR_line_MHz": 2.64}, "H1": {"Vzz_1e21_V_per_m2": 2.85, "asymmetry": 0.07, "isotope": "2H", "quadrupole_coupling_size_MHz": 0.197, "highest_NQR_line_MHz": 0.151}, "H2": {"Vzz_1e21_V_per_m2": 2.84, "asymmetry": 0.08, "isotope": "2H", "quadrupole_coupling_size_MHz": 0.196, "highest_NQR_line_MHz": 0.151}, "H3": {"Vzz_1e21_V_per_m2": 2.78, "asymmetry": 0.04, "isotope": "2H", "quadrupole_coupling_size_MHz": 0.192, "highest_NQR_line_MHz": 0.146}, "H4": {"Vzz_1e21_V_per_m2": 2.85, "asymmetry": 0.14, "isotope": "2H", "quadrupole_coupling_size_MHz": 0.197, "highest_NQR_line_MHz": 0.155}, "H5": {"Vzz_1e21_V_per_m2": 2.78, "asymmetry": 0.08, "isotope": "2H", "quadrupole_coupling_size_MHz": 0.192, "highest_NQR_line_MHz": 0.148}, "H6": {"Vzz_1e21_V_per_m2": 2.62, "asymmetry": 0.08, "isotope": "2H", "quadrupole_coupling_size_MHz": 0.181, "highest_NQR_line_MHz": 0.14}, "H7": {"Vzz_1e21_V_per_m2": 2.89, "asymmetry": 0.07, "isotope": "2H", "quadrupole_coupling_size_MHz": 0.2, "highest_NQR_line_MHz": 0.153}, "H8": {"Vzz_1e21_V_per_m2": 2.89, "asymmetry": 0.09, "isotope": "2H", "quadrupole_coupling_size_MHz": 0.2, "highest_NQR_line_MHz": 0.155}, "H9": {"Vzz_1e21_V_per_m2": 2.71, "asymmetry": 0.1, "isotope": "2H", "quadrupole_coupling_size_MHz": 0.187, "highest_NQR_line_MHz": 0.145}}}, "ground_state": {"method": "r²SCAN+rVV10", "program": "dft", "energy_above_hull_meV_per_atom": 199, "magnetic_order": "none"}, "notes_on_the_results": {"notes": ["By Löwdin's projections, N1's p orbital along the axis of Vzz holds 1.19 electrons, and the two across it 1.37 each on average; N2's p orbital along the axis of Vzz holds 1.53 electrons, and the two across it 1.12 each on average; N3's p orbital along the axis of Vzz holds 1.44 electrons, and the two across it 1.13 each on average. These counts move charge from anions to cations, so they compare only between sites with like neighbours, and to about 0.03 electron. In our tests such counts followed large changes of a gradient, but not always those of about 10%.", "Where the asymmetry is near 1, Vzz's sign and axis say little.", "The remaining notes are on the crystal's structure and ground state.", "The crystal's relaxation moved far from the starting structure."]}, "run_times": {"this_property": ["r²SCAN+rVV10 single point with electric field gradients (64 atoms, 72 k-points): 45 s on 16 vCPUs (AMD EPYC).", "r²SCAN+rVV10 single point (64 atoms, 72 k-points): 67 s on 16 vCPUs (AMD EPYC).", "Together these used 30 vCPU-minutes."]}}